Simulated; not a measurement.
{"formula": "MgRh4Si6", "space_group": "I-42m", "property": "electric field gradients and quadrupole couplings", "method": {"name": "r²SCAN", "program": "dft", "known_error": "In our tests on 74 crystals, 83 quadrupole couplings of various elements lay typically 10% from the measured ones, and within 25% four times in five, though small ones can be far off."}, "notes": ["The gradients are for atoms at rest. Vzz is the tensor's principal value of largest size. A coupling is the size of eQVzz/h, for the isotope's tabulated quadrupole moment Q (Stone, IAEA, INDC(NDS)-0833, 2021). A site's number counts its element's sites in the structure's order."], "caution": "Some of these results are doubtful; see the notes after them.", "values": {"sites": {"Mg": {"Vzz_1e21_V_per_m2": 1.96, "asymmetry": 0.0, "Vzz_axis": "along c", "isotope": "25Mg", "quadrupole_coupling_size_MHz": 9.41, "highest_NQR_line_MHz": 2.82}, "Rh": {"Vzz_1e21_V_per_m2": 2.98, "asymmetry": 0.99}, "Si1": {"Vzz_1e21_V_per_m2": 7.52, "asymmetry": 0.43}, "Si2": {"Vzz_1e21_V_per_m2": -6.23, "asymmetry": 0.32}}}, "structure": {"cell": {"a": 6.256, "c": 8.792}, "sites": [["Mg", "2a", 0, 0, 0], ["Rh", "8i", 0.1908, 0.1908, 0.417], ["Si", "4c", 0, 0.5, 0], ["Si", "8i", 0.1575, 0.1575, 0.7017]], "relaxed_in": "r²SCAN", "starting_structure": "a guess, made by putting other elements into a known structure and scaling its cell"}, "ground_state": {"method": "r²SCAN", "program": "dft", "energy_above_hull_meV_per_atom": 76, "magnetic_order": "none"}, "notes_on_the_results": {"notes": ["At Rh, Si1 and Si2, a coarser mesh of k-points may change the gradient by up to a quarter, or by 0.04 × 10²¹ V/m² where it is small.", "Where the asymmetry is near 1, Vzz's sign and axis say little."]}, "run_times": {"this_property": ["r²SCAN single point with electric field gradients, 2 runs (11 atoms): 10 s (8×8×8 k-mesh) and 16 s (10×10×10 k-mesh) on 4 vCPUs (AMD EPYC)."]}}